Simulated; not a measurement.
{"formula": "BaAgGa2Si", "space_group": "Imm2", "property": "relaxed structure and formation energy", "method": {"name": "r²SCAN", "program": "dft", "known_error": "On alloys and other crystals with few anions or none in our tests, it missed measured formation enthalpies by 0.05 eV per atom and volumes by 1.5% on average. Its competing phases and elements may have used any of our builds. Put on one zero, their energies agreed within 0.13 meV per atom in nine of ten, but about one magnetic run in fifty ended in another state."}, "notes": ["A learned potential took the relaxation's first steps, and DFT finished it. No distortion of lower symmetry was looked for, except any that an order of spins or orbitals brings, so the crystal may be unstable against one.", "The hull is built from a list of measured and predicted phases of these elements, in the same method. Most of those were relaxed by a learned potential and then loosely by DFT, which in a few left the potential's cell as it was.", "In our tests the cohesive energies of 22 transition metals missed by 0.4 eV per atom on average, and a compound carries its elements' errors in proportion.", "The states at the Fermi level are averaged over about 0.1 eV.", "A label such as Ga1 counts that element's sites, in the structure's order.", "The formation energy is relative to bcc Ba, fcc Ag, α-Ga and diamond Si.", "Our list of phases has no other structure of this formula, so none was compared."], "values": {"formation_energy_eV_per_atom": -0.365, "energy_above_hull_meV_per_atom": 45, "cohesive_energy_eV_per_atom": 3.42, "band_gap_eV": 0.0, "states_at_fermi_level_per_eV_per_atom": 0.29, "unenhanced_sommerfeld_coefficient_mJ_per_K2_per_mol_of_atoms": 0.68, "density_g_per_cm3": 6.22, "volume_Å3_per_atom": 22.04, "magnetic_order": "none", "dimensions_of_bonding": 3, "is_polar": true, "nearest_neighbours_Å": {"Ga–Si": 2.56, "Ag–Si": 2.66, "Ba–Ga": 3.43}, "neighbours": {"Ba": "8 Ga (4 at 3.43, 2 at 3.48 and 2 at 3.56 Å), 4 Si at 3.45 Å and 4 Ag (2 at 3.46 and 2 at 3.58 Å) [1 more Si at 4.10 Å]", "Ag": "2 Si at 2.66 Å, 6 Ga (2 at 2.68 and 4 at 3.19 Å) and 4 Ba (2 at 3.46 and 2 at 3.58 Å)", "Ga1": "1 Si at 2.56 Å, 2 Ag at 2.68 Å, 2 Ga at 2.70 Å and 4 Ba at 3.43 Å", "Ga2": "2 Si at 2.64 Å, 2 Ga at 2.70 Å, 4 Ag at 3.19 Å and 4 Ba (2 at 3.48 and 2 at 3.56 Å)", "Si": "3 Ga (1 at 2.56 and 2 at 2.64 Å), 2 Ag at 2.66 Å and 4 Ba at 3.45 Å [1 more Ba at 4.10 Å]"}, "lowest_mixture_of_other_formulas": [{"formula": "BaGa4", "space_group": "I4/mmm", "share_of_atoms": 0.5, "formation_energy_eV_per_atom": -0.509, "structure_is_from": "the Materials Project"}, {"formula": "Ba2AgSi3", "space_group": "Fddd", "share_of_atoms": 0.3, "formation_energy_eV_per_atom": -0.518, "structure_is_from": "the Materials Project"}, {"formula": "Ag", "share_of_atoms": 0.15}, {"formula": "Si", "share_of_atoms": 0.05}], "energy_above_that_mixture_meV_per_atom": 45}, "structure": {"cell": {"a": 4.446, "b": 4.581, "c": 10.82}, "sites": [["Ba", "2a", 0, 0, 0], ["Ag", "2b", 0, 0.5, 0.2544], ["Ga", "2a", 0, 0, 0.6159], ["Ga", "2b", 0, 0.5, 0.7475], ["Si", "2a", 0, 0, 0.3794]], "relaxed_in": "r²SCAN", "before_relaxation": {"source": "a calculated one from the Alexandria database", "space_group": "Imm2", "cell": {"a": 4.515, "b": 4.599, "c": 10.88}, "sites": [["Ba", "2a", 0, 0, 0], ["Ag", "2b", 0, 0.5, 0.2551], ["Ga", "2a", 0, 0, 0.6155], ["Ga", "2b", 0, 0.5, 0.7483], ["Si", "2a", 0, 0, 0.3801]]}}, "notes_on_the_results": {"notes": ["No moments survive from a start with parallel spins."]}, "run_times": {"relaxation_and_ground_state": ["The learned potential PET-MAD, first guess at the structure, which DFT may not use (5 atoms): 11 s on 4 vCPUs (Intel Xeon).", "r²SCAN single point, 4 runs (5 atoms): from 9 s (75 k-points, spin-polarised) to 19 s (864 k-points) on 4 vCPUs (AMD EPYC), summing to 53 s.", "r²SCAN relaxation (5 atoms, 432 k-points, 5 steps): 23 s on 4 vCPUs (AMD EPYC).", "r²SCAN single point with band energies (5 atoms, 432 k-points, bands at 327 k-points): 42 s on 4 vCPUs (AMD EPYC).", "Together these used 8.6 vCPU-minutes."]}}